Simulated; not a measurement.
{"formula": "Ga2Se3", "space_group": "Cc", "property": "Seebeck coefficient against doping and temperature", "of": {"carriers": "electrons"}, "method": {"name": "Boltzmann equation at a constant relaxation time, on HSE06's bands with spin–orbit coupling, as our own script fitted them to its levels and r²SCAN's", "program": "Our DFT code and BoltzTraP2 26.3.1", "known_error": "In our only tests with gaps over 1 eV in r²SCAN, on three oxides and TiCoSb, whose gaps reach 2.2 eV, it fell short of all 14 measured coefficients, typically by a third."}, "notes": ["BoltzTraP2 interpolated the bands from 282 k-points that symmetry leaves distinct, and misses further points near the edges by about 1 meV.", "Each mass is that of one parabolic band with as many electrons and the same conductivity or Seebeck coefficient.", "The values without an axis are for grains of all orientations side by side. In so low a symmetry the axes are the conductivity's principal ones, which are found anew at each doping and temperature.", "While one sign of carrier conducts, the coefficient depends on how the relaxation time changes with energy, and not on its length. The second set of values has scattering in proportion to the density of states, which in doped crystals missed measurements by more, nearly always falling short, and sometimes had the wrong sign.", "Doping only moves the Fermi level in the static crystal's bands, which is crude at 10²¹ per cm³. Phonon drag and polarons are left out, and whether the crystal can be so doped or so heated isn't calculated.", "The remaining notes are on the crystal's structure and ground state.", "The gap in r²SCAN is typically 20 to 30% too narrow, by our tests."], "caution": "Some of these results are doubtful; see the notes after them.", "values": {"net_doping_per_cm3": [1e+18, 1e+19, 1e+20, 1e+21], "seebeck_coefficient_microvolt_per_K": {"300 K": [-278, -110, -54, null], "600 K": [-375, -193, -107, null], "900 K": [-462, -276, -158, null]}, "seebeck_coefficient_with_scattering_by_density_of_states_microvolt_per_K": {"300 K": [-227, -71, 30, null], "600 K": [-311, -128, 9, null], "900 K": [-366, -176, -21, null]}, "seebeck_coefficient_by_axis_microvolt_per_K": {"best conducting": {"300 K": [-278, -111, -63, null], "600 K": [-380, -199, -125, null], "900 K": [-478, -294, -181, null]}, "second": {"300 K": [-278, -110, -51, null], "600 K": [-375, -192, -100, null], "900 K": [-457, -270, -145, null]}, "third": {"300 K": [-276, -108, -40, null], "600 K": [-369, -185, -82, null], "900 K": [-442, -254, -126, null]}}, "conductivity_over_relaxation_time_1e18_per_ohm_m_s": {"300 K": [0.15, 1.4, 10, null], "600 K": [0.13, 1.3, 9.6, null], "900 K": [0.12, 1.1, 8.8, null]}, "conductivity_over_relaxation_time_by_axis_1e18_per_ohm_m_s": {"best conducting": {"300 K": [0.17, 1.6, 13, null], "600 K": [0.16, 1.5, 13, null], "900 K": [0.14, 1.4, 12, null]}, "second": {"300 K": [0.14, 1.3, 9.5, null], "600 K": [0.13, 1.2, 8.9, null], "900 K": [0.11, 1.0, 8.0, null]}, "third": {"300 K": [0.13, 1.2, 7.6, null], "600 K": [0.11, 1.1, 7.0, null], "900 K": [0.093, 0.89, 6.1, null]}}, "fermi_level_above_the_conduction_band_bottom_eV": {"300 K": [-0.01, 0.08, 0.32, null], "600 K": [-0.09, 0.05, 0.29, null], "900 K": [-0.2, -0.01, 0.24, null]}, "conductivity_mass_in_electron_masses": {"300 K": [0.19, 0.2, 0.28, null], "600 K": [0.21, 0.22, 0.29, null], "900 K": [0.24, 0.25, 0.32, null]}, "seebeck_mass_in_electron_masses": {"300 K": [0.18, 0.19, 0.39, null], "600 K": [0.2, 0.21, 0.42, null], "900 K": [0.26, 0.28, 0.47, null]}, "highest_power_factor_over_relaxation_time_1e10_W_per_m_K2_s": {"300 K": 6.2, "600 K": 19, "900 K": 35}, "doping_at_that_power_factor_per_cm3": {"300 K": 3e+20, "600 K": 4e+20, "900 K": 5e+20}, "seebeck_coefficient_at_that_power_factor_microvolt_per_K": {"300 K": -50, "600 K": -82, "900 K": -105}, "with_a_coefficient_of_at_least_100_microvolt_per_K": {"highest_power_factor_over_relaxation_time_1e10_W_per_m_K2_s": {"300 K": 1.7, "600 K": 16}, "doping_at_that_power_factor_per_cm3": {"300 K": 7e+18, "600 K": 2e+20}, "seebeck_coefficient_at_that_power_factor_microvolt_per_K": {"300 K": -133, "600 K": -100}}, "gap_of_these_bands_eV": 2.05}, "structure": {"cell": {"a": 6.727, "b": 11.827, "c": 6.695, "beta": 108.64}, "sites": [["Ga", "4a", 0, 0.0852, 0], ["Ga", "4a", 0.0321, 0.2512, 0.5035], ["Se", "4a", 0.1341, 0.4146, 0.3634], ["Se", "4a", 0.145, 0.2566, 0.8899], ["Se", "4a", 0.1619, 0.0781, 0.3851]], "relaxed_in": "r²SCAN", "starting_structure": "a measured one from the Crystallography Open Database"}, "ground_state": {"method": "r²SCAN", "program": "our DFT code", "energy_above_hull_meV_per_atom": 0, "magnetic_order": "none"}, "notes_on_the_results": {"notes": ["The bands are r²SCAN's, corrected by a fit to HSE06's own levels at 39 k-points. Near the edges the fit misses a point that is left out of it by about 4 meV, on average.", "The bands have a gap of 2.05 eV, against a gap of 1.58 eV in r²SCAN with spin–orbit coupling.", "Within 0.3 eV of their bottom, the conduction bands have minima at Γ (one valley).", "A null Seebeck coefficient at one doping is where the Fermi level would lie over 0.5 eV beyond the gap, which wasn't calculated.", "The highest power factor is sought among the dopings of 10¹⁷ to 10²¹ per cm³ that give the coefficient the carriers' own sign, and leave the Fermi level within 0.5 eV of the gap. At 300 and 600 K its coefficient is under 100 μV/K in size, so the carriers' own conduction of heat would leave a poor thermoelectric.", "The remaining notes are on the crystal's structure and ground state.", "Only estimates put some other structures of this formula higher, so one may still be lower. They rest partly on a stored DFT result in VASP's r²SCAN, shifted by a fit to the scale of our DFT code's r²SCAN, and partly on a structure that a learned potential relaxed, and DFT didn't."]}, "run_times": {"this_property": ["Our DFT code, r²SCAN+SOC single point with band energies, 6 runs (10 atoms, 36 k-points): from 21 s (bands at 9 k-points) to 3.3 min (bands at 95 k-points) on 16 vCPUs (AMD EPYC), summing to 7.8 min.", "Gaussian-process model of a hybrid's correction to the bands, 3 runs: 1 to 2 s each on 4 vCPUs, summing to 5 s.", "Our DFT code, HSE06+SOC single point with band energies, 3 runs (10 atoms, 20 k-points, light settings): from 5.5 min (bands at 9 k-points) to 14 min (bands at 12 k-points) on 16 vCPUs, summing to 27 min.", "BoltzTraP2, band interpolation and Boltzmann transport (10 atoms, 16 bands, 282 irreducible k-points): 6 s on 4 vCPUs (Intel Xeon).", "BoltzTraP2, band interpolation and search for valleys (10 atoms, 16 bands, 282 irreducible k-points): 3 s on 4 vCPUs (AMD EPYC).", "Together these used 9.2 vCPU-hours."]}}